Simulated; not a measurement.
{"formula": "ZrCl4", "space_group": "P2/c", "property": "relaxed structure and ground state", "method": {"name": "vdW-DF-cx", "program": "VASP 6.6.1", "in_general": "The crystal is relaxed with density functional theory in VASP, a plane-wave PAW code, using vdW-DF-cx, a nonlocal van der Waals functional, with spin. DFT starts from a learned potential's guess (PET-MAD or PET-OMat) where that lies near the starting structure, and from the starting structure too where the guess goes far. A few collinear magnetic orders are tried wherever a moment survives, and the relaxation keeps the starting symmetry unless such an order lowers it. All this is at 0 K, for perfectly ordered crystals, without zero-point energy, spin–orbit coupling or a Hubbard U. VASP gives the energies, forces and stresses, and our own optimiser moves the atoms and the cell, with the stress corrected for the finite cutoff.", "caveats": ["A structure of 1931 has it as cubic. This is the accepted monoclinic one, with chains of octahedra."]}, "structure": {"cell": {"a": 6.413, "b": 7.528, "c": 6.212, "beta": 107.88}, "sites": [["Zr", "2e", 0, 0.1621, 0.25], ["Cl", "4g", 0.2249, 0.1063, 0.9923], ["Cl", "4g", 0.2519, 0.3592, 0.4773]], "relaxed_in": "vdW-DF-cx", "starting_structure": "a measured one from the Crystallography Open Database", "before_relaxation": {"space_group": "P2/c", "cell": {"a": 6.361, "b": 7.407, "c": 6.256, "beta": 109.3}, "sites": [["Zr", "2e", 0, 0.1641, 0.25], ["Cl", "4g", 0.2263, 0.1076, 0.9978], ["Cl", "4g", 0.2552, 0.3629, 0.4795]]}}, "values": {"volume_Å3_per_atom": 28.54, "density_g_per_cm3": 2.71, "formation_energy_eV_per_atom": -1.974, "band_gap_eV": 3.62, "least_direct_gap_eV": 3.63, "magnetic_order": "none"}, "measured": ["Measured at an unlisted temperature: a = 6.361 Å, b = 7.407 Å, c = 6.256 Å and β = 109.30° (Krebs, Zeitschrift für anorganische und allgemeine Chemie 378, 263, 1970; COD 1537550). The relaxed volume is 2.6% larger. In the measured cell, the relaxed fractional coordinates put every atom within 0.04 Å of its measured place."], "notes_on_the_results": {"notes": ["Relaxed ZrCl₄: space group P2/c, 10 atoms in the primitive cell, 28.54 Å³ per atom, 2.71 g/cm³", "Neighbours: Zr has 6 Cl (2 at 2.32, 2 at 2.50 and 2 at 2.66 Å) [ZrCl₆ octahedron, uneven bonds, angles 80 to 101°]. Cl1 has 2 Zr at 2.50 and 2.66 Å (100° apart). Cl2 has 1 Zr at 2.32 Å. The shortest Zr–Zr distance is 3.95 Å.", "The strongest bonds, judged by their lengths, form chains, and the shortest contact between those is Cl–Cl at 3.76 Å.", "Formation energy: −1.974 eV per atom, from hcp Zr (space group P6_3/mmc) and Cl₂ molecules.", "Magnetism: no moments survive from a start with parallel spins.", "Band gap (vdW-DF-cx): 3.62 eV, indirect, from Γ to a point near k = (0.3, 0, −0.47). The least direct gap is 3.63 eV, at a point near k = (0.34, 0, −0.43). Here k is in the reciprocal axes of the conventional cell."]}, "run_times": {"this_calculation": ["VASP, vdW-DF-cx single point (10 atoms, 16 k-points, spin-polarised, light settings): 51 s on 16 vCPUs (AMD EPYC).", "The learned potential PET-OMat, finite-difference Hessian to precondition DFT's relaxation, 2 runs (10 atoms): 12 to 13 s each on 4 vCPUs (AMD EPYC).", "VASP, vdW-DF-cx relaxation, 2 runs (10 atoms): 2.3 min (72 k-points, 3 steps) and 3.0 min (16 k-points, 5 steps) on 16 vCPUs (AMD EPYC).", "VASP, vdW-DF-cx single point with band energies (10 atoms, 36 k-points, bands at 162 k-points): 2.9 min on 16 vCPUs (AMD EPYC).", "Together these used 2.5 vCPU-hours."]}}